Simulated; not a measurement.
{"material": "amorphous Hf₀.₉Ti₀.₁O₂ on Ga₂AsSb", "family": "amorphous insulators on silicon, germanium and other cubic channels", "design": {"channel": "Ga2AsSb", "host": "Hf", "guest": "Ti", "share": 0.1, "nitrogen": 0}, "what": "one periodic stack of amorphous Hf₀.₉Ti₀.₁O₂ and Ga₂AsSb(001), with two interfaces", "formula": "Ga48Hf42Ti5As20O106Sb20", "method": "A stack is periodic, with two abrupt interfaces on Ga₂AsSb(001), and has no native oxide, interlayer, hydrogen or fixed charge. Both of the channel's faces end in Ga. The insulator has just enough extra anions to take the electrons of the faces' cut bonds. The channel is an unstrained, ordered cell of eight atoms, and not a random alloy. The insulator was melted and quenched between the faces by the learned potential PET-MAD, with every mass set to 25 u, under restraints that keep the channel whole, its back bonds free of anions, the anions apart and the film unpolarised. Then r²SCAN relaxed it for up to about eight steps at one k-point, with the channel's inner planes held, and lined up the two sides by the potentials at their atoms. The insulator's edges are medians over 6 cells of the glass alone, which PET-MAD quenched and r²SCAN relaxed. They are from PBE0 with 1/ε∞ of exact exchange, in one snapshot of PET-MAD's zero-point and 300 K vibrations. The channel's edges are HSE06's at r²SCAN's lattice, with the valence edge raised as spin–orbit coupling raises r²SCAN's. The code is our DFT code, but for the channel's lattice and spin–orbit shift and the glass's ε∞, which are VASP's.", "check_against_measurements": {"summary": "This method failed its check, against internal photoemission from one group on 12 channels and photoemission from seven groups on silicon. Between channels, a change in the insulator's conduction edge over the channel's valence edge was 0.68 eV off (root mean square), where 0.5 was allowed and predicting no change gives 0.70. A change of insulator was 0.69 eV off for electrons, against 0.64, and 0.87 for holes, against 0.92. Without silica, both were about twice as far off as predicting no change. Against internal photoemission, the conduction edges of insulators other than silica lay 0.5 eV too low on silicon, on average, and 0.5 eV too high on germanium. Barriers for holes were 0.7 eV too high on average, and Al₂O₃'s and HfO₂'s on silicon 0.9 to 2.3 eV too high. Nine of the alloy channels weren't compared, SiGe among them. The channel's gap, which the barrier for electrons subtracts, is unchecked, as are the density, the permittivity and the bonds.", "properties": {}}, "caveats": ["The potential feels no long-range field, and it sets where the ions near the interface end up, and so the interface's dipole. Melting eight pairs again in r²SCAN moved their mean barriers by up to 0.7 eV, and the standard errors leave that out.", "A stack has a gap if r²SCAN gives it over 0.3 eV at its one k-point. The others are averaged in, and the mean is unsound if they are the majority.", "By our own rule, a cell is partly crystallised if its cations' strongest Bragg peak is over half a perfect crystal's. Glassy ones have 0.15 to 0.4 of it, and some lie between.", "The hybrid's gaps of these glasses can miss those of real films by about 2 eV either way. Silica's is 9.9 eV against a measured 8.9 (Afanas'ev and Stesmans, 2000)."], "this_stack": {"electron_barrier_ev": 2.185, "hole_barrier_ev": 3.231, "r2scan_gap_at_one_k_point_ev": 1.188}, "mean_of_all_stacks": {"electron_barrier_ev": 2.221, "hole_barrier_ev": 3.198, "percent_with_a_gap": 100.0}, "partly_crystallised": false, "strongest_bragg_peak_of_the_cations": 0.272, "mean_atom_of_the_channel_faces": {"bonds_to_insulator_anions": 2.062, "bonds_to_insulator_cations": 0.062, "bonds_along_the_face": 0.0, "share_with_under_four_bonds": 0.125}, "largest_force_left_ev_angstrom": 0.128, "quench_ps": 13.8, "structure_from_learned_potential": {"lattice_angstrom": [[11.814, 0.0, 0.0], [0.0, 11.814, 0.0], [0.0, 0.0, 31.665]], "sites_fractional": [["Ga", 0.0527, 0.0455, 0.4859], ["Ga", 0.2441, 0.2928, 0.4788], ["Ga", 0.0063, 0.5036, 0.457], ["Ga", 0.2361, 0.7562, 0.4552], ["Ga", 0.4488, 0.9507, 0.4496], ["Ga", 0.7834, 0.2777, 0.4849], ["Ga", 0.5444, 0.508, 0.4633], ["Ga", 0.7051, 0.7411, 0.4721], ["As", 0.1253, 0.3716, 0.4176], ["Sb", 0.3642, 0.1407, 0.4204], ["As", 0.1168, 0.891, 0.4194], ["Sb", 0.3771, 0.6111, 0.4216], ["As", 0.6464, 0.3738, 0.4183], ["Sb", 0.8875, 0.1319, 0.4308], ["As", 0.6157, 0.8646, 0.4176], ["Sb", 0.866, 0.6423, 0.4226], ["Ga", 0.0036, 0.2444, 0.3742], ["Ga", 0.241, 0.004, 0.3728], ["Ga", 0.0112, 0.7566, 0.3739], ["Ga", 0.2404, 0.4982, 0.3724], ["Ga", 0.5163, 0.2537, 0.3745], ["Ga", 0.7474, 0.0071, 0.3777], ["Ga", 0.5013, 0.7395, 0.3719], ["Ga", 0.7437, 0.5054, 0.3726], ["As", 0.125, 0.125, 0.3264], ["Sb", 0.375, 0.375, 0.3264], ["As", 0.125, 0.625, 0.3264], ["Sb", 0.375, 0.875, 0.3264], ["As", 0.625, 0.125, 0.3264], ["Sb", 0.875, 0.375, 0.3264], ["As", 0.625, 0.625, 0.3264], ["Sb", 0.875, 0.875, 0.3264], ["Ga", 0.0087, 0.0, 0.2798], ["Ga", 0.2413, 0.25, 0.2798], ["Ga", 0.0087, 0.5, 0.2798], ["Ga", 0.2413, 0.75, 0.2798], ["Ga", 0.5087, 0.0, 0.2798], ["Ga", 0.7413, 0.25, 0.2798], ["Ga", 0.5087, 0.5, 0.2798], ["Ga", 0.7413, 0.75, 0.2798], ["As", 0.125, 0.375, 0.2332], ["Sb", 0.375, 0.125, 0.2332], ["As", 0.125, 0.875, 0.2332], ["Sb", 0.375, 0.625, 0.2332], ["As", 0.625, 0.375, 0.2332], ["Sb", 0.875, 0.125, 0.2332], ["As", 0.625, 0.875, 0.2332], ["Sb", 0.875, 0.625, 0.2332], ["Ga", 0.0087, 0.25, 0.1865], ["Ga", 0.2413, 0.0, 0.1865], ["Ga", 0.0087, 0.75, 0.1865], ["Ga", 0.2413, 0.5, 0.1865], ["Ga", 0.5087, 0.25, 0.1865], ["Ga", 0.7413, 0.0, 0.1865], ["Ga", 0.5087, 0.75, 0.1865], ["Ga", 0.7413, 0.5, 0.1865], ["As", 0.125, 0.125, 0.1399], ["Sb", 0.375, 0.375, 0.1399], ["As", 0.125, 0.625, 0.1399], ["Sb", 0.375, 0.875, 0.1399], ["As", 0.625, 0.125, 0.1399], ["Sb", 0.875, 0.375, 0.1399], ["As", 0.625, 0.625, 0.1399], ["Sb", 0.875, 0.875, 0.1399], ["Ga", 0.005, 0.0058, 0.0925], ["Ga", 0.2438, 0.2487, 0.0928], ["Ga", 0.0114, 0.5, 0.0924], ["Ga", 0.2373, 0.7525, 0.0913], ["Ga", 0.5109, 0.0008, 0.0905], ["Ga", 0.7391, 0.2501, 0.0914], ["Ga", 0.5059, 0.5049, 0.0935], ["Ga", 0.7377, 0.7539, 0.094], ["As", 0.1307, 0.3737, 0.0449], ["Sb", 0.3831, 0.1344, 0.0449], ["As", 0.1194, 0.8827, 0.0463], ["Sb", 0.3758, 0.6277, 0.0434], ["As", 0.6224, 0.3825, 0.0479], ["Sb", 0.8779, 0.1292, 0.0409], ["As", 0.6361, 0.8774, 0.0418], ["Sb", 0.8792, 0.6363, 0.0509], ["Ga", 0.0341, 0.2398, 0.9959], ["Ga", 0.2381, 0.0111, 0.0033], ["Ga", 0.9863, 0.7727, 0.0003], ["Ga", 0.2744, 0.4668, 0.9989], ["Ga", 0.4938, 0.2827, 0.9978], ["Ga", 0.7873, 0.969, 0.9924], ["Ga", 0.537, 0.7307, 0.9997], ["Ga", 0.747, 0.51, 0.0074], ["Hf", 0.3381, 0.383, 0.9067], ["Hf", 0.9405, 0.3062, 0.6761], ["O", 0.859, 0.9768, 0.5967], ["O", 0.4536, 0.2728, 0.8718], ["O", 0.4734, 0.9989, 0.8912], ["O", 0.8117, 0.2904, 0.894], ["O", 0.3472, 0.1723, 0.7106], ["Hf", 0.378, 0.8687, 0.9233], ["O", 0.3529, 0.9609, 0.6556], ["O", 0.1562, 0.1685, 0.5], ["O", 0.8625, 0.4389, 0.9778], ["O", 0.7884, 0.274, 0.7042], ["Hf", 0.4034, 0.6317, 0.6046], ["O", 0.2402, 0.5081, 0.9426], ["O", 0.0052, 0.8153, 0.6364], ["Hf", 0.0282, 0.7832, 0.6977], ["Hf", 0.1437, 0.6342, 0.9174], ["O", 0.1815, 0.8722, 0.6888], ["O", 0.25, 0.0082, 0.9066], ["Hf", 0.1633, 0.5252, 0.6506], ["Hf", 0.6708, 0.502, 0.5498], ["Hf", 0.6317, 0.6734, 0.6527], ["O", 0.0587, 0.933, 0.815], ["O", 0.5313, 0.432, 0.5149], ["O", 0.2278, 0.059, 0.8321], ["Hf", 0.183, 0.2716, 0.7198], ["Hf", 0.1986, 0.5362, 0.5432], ["O", 0.0684, 0.5823, 0.6001], ["O", 0.8333, 0.524, 0.5835], ["O", 0.2678, 0.4645, 0.8599], ["O", 0.2607, 0.6757, 0.6454], ["Hf", 0.857, 0.9157, 0.903], ["Hf", 0.5256, 0.2648, 0.5315], ["Hf", 0.1385, 0.2515, 0.6121], ["O", 0.791, 0.2783, 0.7972], ["O", 0.5337, 0.1027, 0.6549], ["O", 0.7927, 0.4233, 0.5122], ["O", 0.0535, 0.0924, 0.5966], ["Hf", 0.8952, 0.4221, 0.9192], ["O", 0.8856, 0.6789, 0.681], ["Hf", 0.6234, 0.2299, 0.6247], ["O", 0.3667, 0.3556, 0.9742], ["O", 0.6655, 0.1695, 0.8616], ["O", 0.8561, 0.4945, 0.8375], ["O", 0.5544, 0.8338, 0.7985], ["Hf", 0.63, 0.3223, 0.8995], ["O", 0.9181, 0.0984, 0.7795], ["Hf", 0.2625, 0.4683, 0.7964], ["O", 0.1817, 0.853, 0.5922], ["O", 0.9445, 0.6554, 0.7668], ["O", 0.2094, 0.3557, 0.6568], ["O", 0.4821, 0.9955, 0.728], ["O", 0.1051, 0.6283, 0.7022], ["O", 0.8827, 0.8525, 0.9669], ["Ti", 0.2641, 0.829, 0.64], ["Hf", 0.2902, 0.8264, 0.5402], ["O", 0.6887, 0.8812, 0.873], ["O", 0.6153, 0.4072, 0.7602], ["O", 0.2879, 0.5046, 0.6002], ["Hf", 0.3888, 0.7744, 0.801], ["Ti", 0.746, 0.4508, 0.8018], ["O", 0.6074, 0.9119, 0.5999], ["O", 0.3898, 0.8148, 0.5965], ["O", 0.7224, 0.0278, 0.7105], ["Hf", 0.7887, 0.6558, 0.7356], ["O", 0.9484, 0.0167, 0.5283], ["O", 0.1751, 0.7142, 0.5074], ["O", 0.1186, 0.376, 0.5684], ["O", 0.4919, 0.7422, 0.9419], ["O", 0.0728, 0.2021, 0.6721], ["O", 0.3577, 0.8521, 0.4798], ["O", 0.5715, 0.5858, 0.5948], ["O", 0.6982, 0.0187, 0.7909], ["O", 0.8297, 0.4774, 0.7435], ["O", 0.624, 0.3509, 0.5788], ["Hf", 0.8987, 0.1395, 0.5785], ["Hf", 0.0253, 0.5049, 0.7392], ["Hf", 0.4674, 0.9928, 0.6061], ["O", 0.1983, 0.4449, 0.7325], ["Hf", 0.5885, 0.5912, 0.9194], ["O", 0.2626, 0.4355, 0.5015], ["O", 0.8682, 0.7693, 0.8458], ["O", 0.1327, 0.1146, 0.9761], ["O", 0.6661, 0.771, 0.7046], ["Hf", 0.1084, 0.1358, 0.9124], ["O", 0.526, 0.1492, 0.5792], ["O", 0.2324, 0.7814, 0.9187], ["O", 0.8981, 0.2528, 0.5308], ["O", 0.6855, 0.5479, 0.6892], ["O", 0.4737, 0.6924, 0.6588], ["O", 0.35, 0.9244, 0.9787], ["O", 0.7737, 0.0213, 0.9374], ["Hf", 0.7534, 0.8622, 0.5736], ["Ti", 0.2697, 0.1002, 0.5383], ["O", 0.02, 0.1831, 0.8555], ["O", 0.8508, 0.0165, 0.8515], ["O", 0.3288, 0.8432, 0.852], ["O", 0.6496, 0.207, 0.4999], ["O", 0.0157, 0.2773, 0.9383], ["O", 0.6389, 0.6105, 0.4957], ["O", 0.2683, 0.1594, 0.5895], ["Hf", 0.9016, 0.9236, 0.7934], ["O", 0.0056, 0.5397, 0.8937], ["Hf", 0.9774, 0.6216, 0.8331], ["O", 0.4952, 0.4578, 0.912], ["O", 0.0302, 0.9702, 0.9023], ["O", 0.7184, 0.8386, 0.515], ["Hf", 0.2916, 0.9874, 0.7184], ["O", 0.5924, 0.1968, 0.7522], ["O", 0.7516, 0.7268, 0.6113], ["O", 0.3132, 0.8671, 0.7601], ["O", 0.1793, 0.2689, 0.7855], ["O", 0.0304, 0.5086, 0.5136], ["O", 0.3928, 0.3611, 0.7875], ["O", 0.3788, 0.9877, 0.5486], ["O", 0.5831, 0.256, 0.9524], ["O", 0.0975, 0.724, 0.8601], ["O", 0.1642, 0.9643, 0.5264], ["O", 0.088, 0.5197, 0.8001], ["Hf", 0.9423, 0.4094, 0.5557], ["O", 0.0137, 0.326, 0.7336], ["Hf", 0.3586, 0.1146, 0.8681], ["Hf", 0.1601, 0.8921, 0.8658], ["O", 0.6431, 0.6147, 0.981], ["Hf", 0.7658, 0.1505, 0.7502], ["O", 0.7758, 0.181, 0.6196], ["O", 0.2494, 0.2301, 0.8993], ["O", 0.5813, 0.322, 0.6761], ["O", 0.3374, 0.6189, 0.792], ["Hf", 0.6373, 0.9109, 0.741], ["Hf", 0.5248, 0.2849, 0.8055], ["O", 0.9231, 0.7798, 0.5637], ["Hf", 0.1028, 0.1244, 0.7983], ["Ti", 0.6808, 0.401, 0.7112], ["O", 0.629, 0.3949, 0.8379], ["O", 0.1635, 0.085, 0.7396], ["Ti", 0.4973, 0.1429, 0.7092], ["O", 0.7192, 0.4776, 0.9143], ["O", 0.0574, 0.6778, 0.9645], ["O", 0.768, 0.8142, 0.7723], ["O", 0.5895, 0.6617, 0.8642], ["O", 0.7044, 0.6076, 0.7906], ["O", 0.9573, 0.2962, 0.6093], ["O", 0.9988, 0.4627, 0.6705], ["Hf", 0.0239, 0.9189, 0.5766], ["Hf", 0.6927, 0.7512, 0.8297], ["O", 0.4733, 0.1098, 0.8185], ["Hf", 0.606, 0.0196, 0.8477], ["O", 0.3406, 0.6563, 0.5462], ["Hf", 0.8481, 0.1855, 0.8463], ["Hf", 0.9213, 0.6707, 0.6136], ["O", 0.958, 0.8888, 0.7364], ["O", 0.3664, 0.2155, 0.5128]]}, "structure_after_r2scan": {"lattice_angstrom": [[11.814, 0.0, 0.0], [0.0, 11.814, 0.0], [0.0, 0.0, 31.665]], "sites_fractional": [["Ga", 0.0493, 0.035, 0.4855], ["Ga", 0.2415, 0.2784, 0.4759], ["Ga", 0.0014, 0.4978, 0.4581], ["Ga", 0.2331, 0.7527, 0.4543], ["Ga", 0.445, 0.9464, 0.4516], ["Ga", 0.7756, 0.2753, 0.4827], ["Ga", 0.5382, 0.5022, 0.4635], ["Ga", 0.6995, 0.7347, 0.4729], ["As", 0.1209, 0.3694, 0.4177], ["Sb", 0.3664, 0.1384, 0.4204], ["As", 0.1153, 0.8898, 0.4191], ["Sb", 0.3747, 0.6085, 0.4218], ["As", 0.645, 0.3735, 0.4182], ["Sb", 0.8865, 0.1284, 0.4316], ["As", 0.6119, 0.8613, 0.4184], ["Sb", 0.865, 0.6412, 0.4246], ["Ga", 0.0004, 0.2415, 0.3739], ["Ga", 0.24, 0.0031, 0.3726], ["Ga", 0.0091, 0.7539, 0.3739], ["Ga", 0.2382, 0.4962, 0.3723], ["Ga", 0.5162, 0.2526, 0.3742], ["Ga", 0.7457, 0.0054, 0.3782], ["Ga", 0.499, 0.7372, 0.3717], ["Ga", 0.7455, 0.5063, 0.3729], ["As", 0.125, 0.125, 0.3264], ["Sb", 0.375, 0.375, 0.3264], ["As", 0.125, 0.625, 0.3264], ["Sb", 0.375, 0.875, 0.3264], ["As", 0.625, 0.125, 0.3264], ["Sb", 0.875, 0.375, 0.3264], ["As", 0.625, 0.625, 0.3264], ["Sb", 0.875, 0.875, 0.3264], ["Ga", 0.0087, 0.0, 0.2798], ["Ga", 0.2413, 0.25, 0.2798], ["Ga", 0.0087, 0.5, 0.2798], ["Ga", 0.2413, 0.75, 0.2798], ["Ga", 0.5087, 0.0, 0.2798], ["Ga", 0.7413, 0.25, 0.2798], ["Ga", 0.5087, 0.5, 0.2798], ["Ga", 0.7413, 0.75, 0.2798], ["As", 0.125, 0.375, 0.2332], ["Sb", 0.375, 0.125, 0.2332], ["As", 0.125, 0.875, 0.2332], ["Sb", 0.375, 0.625, 0.2332], ["As", 0.625, 0.375, 0.2332], ["Sb", 0.875, 0.125, 0.2332], ["As", 0.625, 0.875, 0.2332], ["Sb", 0.875, 0.625, 0.2332], ["Ga", 0.0087, 0.25, 0.1865], ["Ga", 0.2413, 0.0, 0.1865], ["Ga", 0.0087, 0.75, 0.1865], ["Ga", 0.2413, 0.5, 0.1865], ["Ga", 0.5087, 0.25, 0.1865], ["Ga", 0.7413, 0.0, 0.1865], ["Ga", 0.5087, 0.75, 0.1865], ["Ga", 0.7413, 0.5, 0.1865], ["As", 0.125, 0.125, 0.1399], ["Sb", 0.375, 0.375, 0.1399], ["As", 0.125, 0.625, 0.1399], ["Sb", 0.375, 0.875, 0.1399], ["As", 0.625, 0.125, 0.1399], ["Sb", 0.875, 0.375, 0.1399], ["As", 0.625, 0.625, 0.1399], ["Sb", 0.875, 0.875, 0.1399], ["Ga", 0.0053, 0.004, 0.0925], ["Ga", 0.2452, 0.2458, 0.0934], ["Ga", 0.0134, 0.4974, 0.0931], ["Ga", 0.2391, 0.7491, 0.0915], ["Ga", 0.5124, 0.9979, 0.091], ["Ga", 0.7406, 0.2464, 0.0917], ["Ga", 0.5066, 0.5032, 0.0939], ["Ga", 0.7393, 0.7516, 0.0943], ["As", 0.128, 0.3662, 0.0454], ["Sb", 0.3805, 0.126, 0.0456], ["As", 0.1172, 0.8751, 0.047], ["Sb", 0.3734, 0.62, 0.043], ["As", 0.6209, 0.376, 0.049], ["Sb", 0.8745, 0.1216, 0.0403], ["As", 0.6343, 0.8706, 0.0414], ["Sb", 0.8778, 0.6288, 0.0519], ["Ga", 0.033, 0.2289, 0.9971], ["Ga", 0.2374, 0.0002, 0.0046], ["Ga", 0.985, 0.7628, 0.0016], ["Ga", 0.2727, 0.4553, 0.0003], ["Ga", 0.4926, 0.2728, 0.9998], ["Ga", 0.784, 0.9589, 0.9927], ["Ga", 0.5374, 0.7197, 0.0008], ["Ga", 0.7484, 0.4994, 0.0089], ["Hf", 0.335, 0.3666, 0.9087], ["Hf", 0.9366, 0.2884, 0.6777], ["O", 0.8511, 0.9683, 0.5961], ["O", 0.4515, 0.2564, 0.8741], ["O", 0.4696, 0.9827, 0.8931], ["O", 0.8091, 0.2731, 0.8961], ["O", 0.3395, 0.1537, 0.7123], ["Hf", 0.375, 0.8526, 0.9249], ["O", 0.3452, 0.9484, 0.6565], ["O", 0.1532, 0.1574, 0.499], ["O", 0.863, 0.4269, 0.9794], ["O", 0.7853, 0.2543, 0.7064], ["Hf", 0.3958, 0.6195, 0.6048], ["O", 0.2368, 0.4933, 0.9439], ["O", 0.9957, 0.8046, 0.6374], ["Hf", 0.0236, 0.7675, 0.6977], ["Hf", 0.1395, 0.6191, 0.9193], ["O", 0.1756, 0.8565, 0.6892], ["O", 0.2459, 0.9919, 0.9082], ["Hf", 0.1547, 0.5114, 0.6505], ["Hf", 0.6634, 0.4926, 0.5494], ["Hf", 0.6232, 0.6559, 0.6542], ["O", 0.0544, 0.9157, 0.8171], ["O", 0.5256, 0.4214, 0.5141], ["O", 0.2221, 0.0444, 0.8344], ["Hf", 0.1783, 0.2545, 0.7212], ["Hf", 0.1946, 0.5187, 0.5429], ["O", 0.0553, 0.5674, 0.6021], ["O", 0.8235, 0.5156, 0.5843], ["O", 0.2624, 0.4453, 0.862], ["O", 0.2504, 0.6639, 0.6448], ["Hf", 0.8519, 0.8987, 0.9041], ["Hf", 0.5213, 0.2545, 0.5312], ["Hf", 0.1331, 0.2382, 0.613], ["O", 0.783, 0.2591, 0.7989], ["O", 0.5269, 0.0932, 0.6561], ["O", 0.7878, 0.4163, 0.5129], ["O", 0.0452, 0.082, 0.5973], ["Hf", 0.8938, 0.4044, 0.9212], ["O", 0.8819, 0.663, 0.6824], ["Hf", 0.6149, 0.2214, 0.6247], ["O", 0.3636, 0.3421, 0.9763], ["O", 0.6613, 0.154, 0.8639], ["O", 0.852, 0.4765, 0.8389], ["O", 0.5477, 0.811, 0.7993], ["Hf", 0.6274, 0.3064, 0.9016], ["O", 0.9111, 0.0794, 0.7812], ["Hf", 0.2575, 0.4498, 0.7987], ["O", 0.1721, 0.8413, 0.592], ["O", 0.9393, 0.635, 0.7685], ["O", 0.2031, 0.342, 0.6581], ["O", 0.475, 0.9741, 0.7288], ["O", 0.1008, 0.6122, 0.7033], ["O", 0.8792, 0.8409, 0.9684], ["Ti", 0.2567, 0.8167, 0.6391], ["Hf", 0.2819, 0.8151, 0.5397], ["O", 0.6846, 0.8627, 0.8742], ["O", 0.6123, 0.3884, 0.7616], ["O", 0.2812, 0.4915, 0.6011], ["Hf", 0.3817, 0.7572, 0.8016], ["Ti", 0.7404, 0.4341, 0.8033], ["O", 0.5974, 0.9066, 0.6006], ["O", 0.3819, 0.8024, 0.5972], ["O", 0.7167, 0.0075, 0.7123], ["Hf", 0.7841, 0.639, 0.7364], ["O", 0.9434, 0.0094, 0.5282], ["O", 0.1692, 0.7106, 0.5059], ["O", 0.1142, 0.3649, 0.5702], ["O", 0.49, 0.7279, 0.943], ["O", 0.0695, 0.1855, 0.673], ["O", 0.3537, 0.8458, 0.4806], ["O", 0.5652, 0.5767, 0.5951], ["O", 0.6884, 0.0012, 0.7926], ["O", 0.8251, 0.4591, 0.7447], ["O", 0.6158, 0.342, 0.5786], ["Hf", 0.8917, 0.131, 0.578], ["Hf", 0.0227, 0.4875, 0.7406], ["Hf", 0.4575, 0.986, 0.6067], ["O", 0.1943, 0.4266, 0.7353], ["Hf", 0.5864, 0.5738, 0.922], ["O", 0.2593, 0.4191, 0.502], ["O", 0.8644, 0.7528, 0.8462], ["O", 0.1294, 0.1026, 0.9775], ["O", 0.6587, 0.7529, 0.7062], ["Hf", 0.1058, 0.1197, 0.9136], ["O", 0.5168, 0.1407, 0.5799], ["O", 0.23, 0.7651, 0.9202], ["O", 0.8953, 0.2473, 0.5316], ["O", 0.6817, 0.5335, 0.6912], ["O", 0.4651, 0.6733, 0.6604], ["O", 0.3478, 0.9121, 0.9796], ["O", 0.7678, 0.0068, 0.9373], ["Hf", 0.743, 0.8531, 0.5754], ["Ti", 0.2642, 0.0906, 0.5385], ["O", 0.0152, 0.166, 0.8572], ["O", 0.8439, 0.0004, 0.8531], ["O", 0.3247, 0.8273, 0.8528], ["O", 0.6469, 0.1982, 0.5004], ["O", 0.0132, 0.2644, 0.9393], ["O", 0.6319, 0.6032, 0.4962], ["O", 0.2626, 0.1469, 0.5906], ["Hf", 0.8985, 0.9042, 0.7951], ["O", 0.0003, 0.5255, 0.8959], ["Hf", 0.974, 0.6031, 0.8348], ["O", 0.4912, 0.4424, 0.9143], ["O", 0.0259, 0.9543, 0.9039], ["O", 0.7075, 0.8283, 0.5172], ["Hf", 0.2826, 0.9691, 0.719], ["O", 0.5851, 0.1789, 0.7528], ["O", 0.7426, 0.7204, 0.6146], ["O", 0.3047, 0.8505, 0.7615], ["O", 0.1739, 0.2508, 0.7873], ["O", 0.027, 0.498, 0.515], ["O", 0.3891, 0.3427, 0.7899], ["O", 0.3704, 0.9769, 0.5496], ["O", 0.5821, 0.2421, 0.9548], ["O", 0.0928, 0.7076, 0.8619], ["O", 0.157, 0.9555, 0.5268], ["O", 0.0838, 0.5016, 0.8022], ["Hf", 0.9364, 0.401, 0.5574], ["O", 0.0098, 0.3078, 0.735], ["Hf", 0.3553, 0.0983, 0.8698], ["Hf", 0.1558, 0.8749, 0.8678], ["O", 0.6443, 0.6048, 0.9827], ["Hf", 0.7586, 0.1311, 0.7516], ["O", 0.7667, 0.1722, 0.6191], ["O", 0.2479, 0.2133, 0.9018], ["O", 0.5829, 0.316, 0.6757], ["O", 0.3307, 0.601, 0.7946], ["Hf", 0.631, 0.8915, 0.7426], ["Hf", 0.5219, 0.2677, 0.8072], ["O", 0.9133, 0.77, 0.5645], ["Hf", 0.0975, 0.1064, 0.7998], ["Ti", 0.68, 0.3855, 0.7127], ["O", 0.6247, 0.3791, 0.8397], ["O", 0.156, 0.0669, 0.7412], ["Ti", 0.4896, 0.1211, 0.7111], ["O", 0.7162, 0.4602, 0.9172], ["O", 0.0565, 0.6648, 0.9668], ["O", 0.7632, 0.7974, 0.7732], ["O", 0.593, 0.6413, 0.8668], ["O", 0.7, 0.5898, 0.7915], ["O", 0.952, 0.2852, 0.6108], ["O", 0.9943, 0.4451, 0.6731], ["Hf", 0.0153, 0.9098, 0.576], ["Hf", 0.6878, 0.7332, 0.8306], ["O", 0.4703, 0.0931, 0.8206], ["Hf", 0.6032, 0.0039, 0.8505], ["O", 0.3301, 0.6435, 0.5468], ["Hf", 0.8437, 0.1693, 0.848], ["Hf", 0.9106, 0.6615, 0.6139], ["O", 0.9565, 0.8689, 0.7385], ["O", 0.3623, 0.2026, 0.5142]]}, "definitions": "The barrier for holes is the channel's valence edge less the insulator's, and that for electrons is the insulator's conduction edge less the channel's. By our own rule, the glass's valence edge passes over one filled level for every 20 anions, which in oxides usually puts it 0.2 to 0.7 eV under the highest, and with nitrogen can put it further. Its conduction edge passes over up to as many empty levels that are spread over fewer than ten atoms.", "run_times": ["r²SCAN and HSE06 on the channel's crystal in our DFT code (8 atoms): 91 s on 16 vCPUs (AMD EPYC).", "melt, quench and vibrations of the glass with PET-MAD, 6 runs (99 atoms): 1,401 to 1,451 s each on 4 vCPUs (AMD EPYC).", "r²SCAN relaxation of the glass in our DFT code, 6 runs (99 atoms): 182 to 562 s each on 16 vCPUs (AMD EPYC).", "levels of the glass in our DFT code, once with HSE06 and twice with dielectric-dependent PBE0, 6 runs (99 atoms): 435 to 839 s each on 16 vCPUs (AMD EPYC, Intel Xeon).", "melt and quench of the insulator on the channel with PET-MAD, 10 runs (241 atoms): 654 to 1,699 s each on 16 vCPUs (AMD EPYC, Intel Xeon).", "r²SCAN relaxation of the stack in our DFT code, 10 runs (241 atoms): 310 to 653 s each on 16 vCPUs (AMD EPYC, Intel Xeon)."]}